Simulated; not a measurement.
{"formula": "SrAlO(BO3)", "space_group": "Pccn", "property": "effective masses", "method": {"name": "r²SCAN without spin–orbit coupling or phonons, as the bare bands' conductivity masses, averaged over each edge's carriers at 300 K", "program": "The DFT code and BoltzTraP2 26.3.1", "known_error": "We have no test on bands as narrow as its holes', whose masses depend strongly on the functional, and whose real carriers often hop as small polarons, while in our tests the electrons' masses of 12 semiconductors were 8% off HSE06's."}, "notes": ["A carrier's mass is the harmonic mean over directions.", "The distance to the next band is the least at one k-point, among the states within 0.1 eV of the edge.", "Values are capped at 50 mₑ. A heavier mass is only rough, and the interpolation's noise can make it far too light.", "The remaining notes are on the crystal's structure and ground state.", "A crystal with this formula and space group has been made, but this one began from another, predicted structure, and needn't have the same arrangement of atoms.", "The gap in r²SCAN is typically 20 to 30% too narrow, by our tests."], "values": {"electron_mass_mₑ": 0.52, "electron_masses_by_direction_mₑ": {"along b": 0.49, "along a": 0.52, "along c": 0.54}, "electron_density_of_states_mass_mₑ": 0.52, "effective_density_of_conduction_states_at_300_K_per_cm3": 9.3e+18, "conduction_bottom_at": "Γ", "distance_to_the_next_conduction_band_eV": 0.6, "hole_mass_mₑ": 4.3, "hole_masses_by_direction_mₑ": {"along c": 2.3, "along a": 3.9, "along b": "over 50"}, "hole_density_of_states_mass_mₑ": 6.0, "effective_density_of_valence_states_at_300_K_per_cm3": 3.7e+20, "valence_top_at": "Γ", "distance_to_the_next_valence_band_eV": 0.0}, "structure": {"cell": {"a": 8.871, "b": 15.18, "c": 5.716}, "sites": [["Sr", "8e", 0.1148, 0.1483, 0.1064], ["Al", "8e", 0.2411, 0.551, 0.1368], ["B", "8e", 0.0223, 0.6419, 0.8777], ["O", "8e", 0.0787, 0.6154, 0.0925], ["O", "8e", 0.1003, 0.6207, 0.6754], ["O", "8e", 0.1096, 0.1875, 0.635], ["O", "8e", 0.2274, 0.0137, 0.8883]], "relaxed_in": "r²SCAN", "starting_structure": "a calculated one from the Open Quantum Materials Database"}, "ground_state": {"method": "r²SCAN", "program": "dft", "energy_above_hull_meV_per_atom": 1, "magnetic_order": "none"}, "notes_on_the_results": {"notes": ["Holes, whose edge lies at Γ: 2.32 mₑ along c, 3.88 along a and 500 along b, with a harmonic mean of 4.34. Their density-of-states mass, with all bands and valleys, is 5.97 mₑ. Two bands meet at the edge, to within 5 meV."]}, "run_times": {"this_property": ["r²SCAN single point with band energies, 6 runs (56 atoms, 12 k-points): from 22 s (bands at 22 k-points) to 1.8 min (bands at 320 k-points) on 16 vCPUs (AMD EPYC), summing to 7.0 min.", "r²SCAN single point with band energies (56 atoms, 12 k-points, bands at 1 k-point): 21 s on 4 vCPUs (AMD EPYC).", "BoltzTraP2, band interpolation and Boltzmann transport (56 atoms, 18 bands, 246 irreducible k-points): 7 s on 4 vCPUs (Intel Xeon).", "Together these used 1.9 vCPU-hours."]}}